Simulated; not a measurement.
{"formula": "Ti3GaC2", "space_group": "P6_3/mmc", "property": "thermal expansion", "method": {"name": "the quasi-harmonic approximation to first order (Grüneisen's relation), by finite displacements in r²SCAN", "program": "The DFT code for the forces and stresses, with our own scripts for the phonons and their sums", "known_error": "In our test of r²SCAN on 24 metals, mostly elements, the mean coefficient near 300 K was typically 10% from the measured one, and nine in ten were within 27%, while along an axis r²SCAN and PBEsol differed by up to 7 × 10⁻⁶/K in seven metals, and by 17 in a layered one."}, "notes": ["The phonons are frozen waves at 4 special wavevectors, in supercells of up to 48 atoms, with the crystal pulled and pushed by up to 0.8%.", "The modes and the stiffness are kept as at 0 K, so above 300 K a real crystal's coefficient usually rises further than these do.", "The full quasi-harmonic approximation, which lets the crystal soften as it swells and here, as a simplification, takes each frequency as a straight line in the strain, is no surer than the first order.", "In our test, a finer set of wavevectors typically moved the Grüneisen parameter of a group of modes by under 0.1, but by up to 0.4, and its mean frequency by up to 6%.", "The listed modes are at the volume of 0 K, and their Grüneisen parameters are for pressure from all sides. A single mode's is less sure than a group's, above all at a low frequency.", "In a metal the axes are much less sure than their mean.", "Left out are defects, melting and other changes of phase, and any anharmonicity beyond the modes' shift with strain.", "A mean coefficient is over the directions, and at one temperature unless a range is named. The bulk moduli are Reuss's bound. Those at 0 and 300 K are the static lattice's at those temperatures' volumes, so they have only the softening that comes from swelling. The modes are grouped by frequency, and their Grüneisen parameters are weighted by heat capacity. Those, the thermal pressures and any compliances are at the volume of 0 K with zero-point motion, and the mean coefficient is the thermal pressure over three times the modulus there.", "Wavevectors q are in the reciprocal axes of the conventional cell."], "structure": {"cell": {"a": 3.078, "c": 18.25}, "sites": [["Ti", "2a", 0, 0, 0], ["Ti", "4f", "1/3", "2/3", 0.1296], ["Ga", "2b", 0, 0, 0.25], ["C", "4f", "1/3", "2/3", 0.5709]], "relaxed_in": "r²SCAN", "starting_structure": "a calculated one from the Materials Cloud three-dimensional crystals database, as copied in the data set Massive Atomic Diversity"}, "values": {"mean_linear_expansion_at_300_K_1e-6_per_K": 7.0, "expansion_by_axis_at_300_K_1e-6_per_K": {"a": 6.7, "b": 6.7, "c": 7.6}, "thermal_pressure_by_axis_at_300_K_MPa_per_K": {"a": 3.6, "b": 3.6, "c": 3.3}, "compliances_at_0_K_per_TPa": {"S11 + S12": 2.36, "S13": -0.55, "S33": 3.48}, "mean_linear_expansion_by_temperature_1e-6_per_K": {"100 K": 3.1, "200 K": 5.7, "300 K": 7.0, "400 K": 7.7, "500 K": 8.1, "700 K": 8.5, "1000 K": 8.7, "1300 K": 8.9}, "mean_linear_expansion_from_300_to_1000_K_1e-6_per_K": 8.2, "fully_quasi_harmonic_expansion_at_300_K_1e-6_per_K": 7.2, "electrons_part_of_expansion_1e-6_per_K": 0.1, "mean_gruneisen_parameter_at_300_K": 1.39, "mean_frequency_by_third_of_the_modes_cm-1": {"lowest": 169, "middle": 316, "highest": 620}, "gruneisen_parameter_by_third_of_the_modes": {"lowest": 1.7, "middle": 1.2, "highest": 1.1}, "part_of_mean_expansion_by_third_of_the_modes_1e-6_per_K": {"lowest": 3.5, "middle": 2.3, "highest": 1.2}, "thermal_pressure_at_300_K_MPa_per_K": 3.5, "zero_point_swelling_percent_of_volume": 0.62, "volume_at_300_K_Å3_per_atom": 12.6, "density_at_300_K_g_per_cm3": 5.21, "static_bulk_modulus_GPa": 171, "bulk_modulus_at_0_K_GPa": 167, "bulk_modulus_at_300_K_GPa": 164, "heat_capacity_at_constant_pressure_at_300_K_J_per_K_mol_atoms": 19.2, "specific_heat_at_300_K_J_per_g_K": 0.486, "electrons_part_of_heat_capacity_J_per_K_mol_atoms": 0.2, "calculated_wavevectors": [{"at": "A", "percent_of_zone": 6.2, "modes_as_cm-1_and_gruneisen_parameter": [[44, 1.9], [44, 1.9], [44, 1.9], [44, 1.9], [69, 1.9], [69, 1.9], [106, 2.3], [106, 2.3], [106, 2.3], [106, 2.3], [180, 1.49], [180, 1.49], [180, 1.49], [180, 1.49], [188, 2.01], [188, 2.01], [274, 1.21], [274, 1.21], [274, 1.21], [274, 1.21], [289, 1.55], [289, 1.55], [401, 1.35], [401, 1.35], [551, 1.03], [551, 1.03], [619, 1.06], [619, 1.06], [619, 1.06], [619, 1.06], [620, 1.01], [620, 1.01], [620, 1.01], [620, 1.01], [666, 0.94], [666, 0.94]]}, {"at": "q = (1/4, 0, 1/2)", "percent_of_zone": 37.5, "modes_as_cm-1_and_gruneisen_parameter": [[89, 2.2], [89, 2.2], [102, 1.4], [102, 1.4], [154, 1.6], [154, 1.6], [182, 1.24], [182, 1.24], [195, 1.59], [195, 1.59], [222, 1.28], [222, 1.28], [238, 1.55], [238, 1.55], [274, 1.26], [274, 1.26], [287, 1.18], [287, 1.18], [288, 1.33], [288, 1.33], [335, 1.34], [335, 1.34], [384, 1.19], [384, 1.19], [562, 1.12], [562, 1.12], [610, 1.06], [610, 1.06], [614, 1.03], [614, 1.03], [622, 1.05], [622, 1.05], [633, 1.03], [633, 1.03], [658, 0.99], [658, 0.99]]}, {"at": "L", "percent_of_zone": 18.8, "modes_as_cm-1_and_gruneisen_parameter": [[74, 2.9], [74, 2.9], [95, 1.9], [95, 1.9], [181, 1.94], [181, 1.94], [253, 1.44], [253, 1.44], [262, 1.14], [262, 1.14], [267, 1.57], [267, 1.57], [276, 1.22], [276, 1.22], [290, 0.97], [290, 0.97], [298, 1.28], [298, 1.28], [331, 1.24], [331, 1.24], [351, 1.13], [351, 1.13], [395, 1.29], [395, 1.29], [570, 1.05], [570, 1.05], [578, 1.13], [578, 1.13], [608, 1.09], [608, 1.09], [619, 1.07], [619, 1.07], [657, 1.02], [657, 1.02], [701, 0.99], [701, 0.99]]}, {"at": "q = (1/4, 1/4, 1/2)", "percent_of_zone": 37.5, "modes_as_cm-1_and_gruneisen_parameter": [[94, 1.6], [94, 1.6], [104, 2.3], [104, 2.3], [179, 1.94], [179, 1.94], [251, 1.73], [251, 1.73], [262, 1.07], [262, 1.07], [265, 1.34], [265, 1.34], [287, 1.19], [287, 1.19], [298, 1.54], [298, 1.54], [317, 1.19], [317, 1.19], [325, 0.98], [325, 0.98], [357, 1.36], [357, 1.36], [367, 1.06], [367, 1.06], [568, 1.12], [568, 1.12], [582, 1.06], [582, 1.06], [623, 1.06], [623, 1.06], [636, 1.02], [636, 1.02], [655, 0.99], [655, 0.99], [674, 1.03], [674, 1.03]]}]}, "ground_state": {"method": "r²SCAN", "program": "dft", "energy_above_hull_meV_per_atom": 0, "magnetic_order": "none"}, "notes_on_the_results": {"notes": ["The wavevectors were chosen by the learned potentials PET-OMAD and PET-MAD, which give 9.6 and 5.5 × 10⁻⁶/K for the mean coefficient, on structures that the potentials relaxed and DFT didn't. In our tests such a set typically missed a denser one's mean coefficient by 1%, and one time in ten by 4%, and an axis by three times as much.", "No mode at these wavevectors has a negative Grüneisen parameter.", "In DFT the crystal has no imaginary mode at the wavevectors that were calculated for these numbers, near the volume that zero-point motion gives it. The electrons are smeared by 0.25 eV, which can hide an instability that comes from states near the Fermi level. The crystal is stable throughout the zone in the learned potentials PET-OMAD, PET-MAD and PET-OMat, on structures that the potentials relaxed and DFT didn't.", "A separate calculation of its harmonic spectrum, by frozen waves, found no imaginary mode at its own wavevectors."]}, "run_times": {"this_property": ["The learned potential PET-OMAD, relaxation, and quasi-harmonic phonons in supercells (12-atom unit cell): 2.4 min on 4 vCPUs (AMD EPYC).", "The learned potential PET-MAD, relaxation, and quasi-harmonic phonons in supercells (12-atom unit cell): 3.4 min on 4 vCPUs (AMD EPYC).", "The learned potential PET-OMat, relaxation, and quasi-harmonic phonons in supercells (12-atom unit cell): 2.4 min on 4 vCPUs (AMD EPYC).", "r²SCAN single point, 14 runs (12 atoms, 588 k-points): 23 to 44 s each on 4 vCPUs (AMD EPYC), summing to 7.5 min.", "r²SCAN single point, 80 runs: from 36 s (24 atoms, 108 k-points) to 2.1 min (48 atoms, 48 k-points) on 16 vCPUs (AMD EPYC), summing to 89 min.", "Together these used 25 vCPU-hours."]}}